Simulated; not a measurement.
{"formula": "CaSc2O4", "space_group": "Pnma", "property": "pair of antisites", "of": {"defect": "Ca and Sc on each other's sites", "charge": 0}, "method": {"name": "r²SCAN supercell, relaxed in a fixed cell", "program": "dft", "known_error": "It wasn't checked against measurement; in seven tests a larger cell changed it by up to 0.34 eV, and may change it by more where the two atoms aren't neighbours or leave their sites."}, "notes": ["Two nearby atoms of unlike elements, from among Ca and Sc, were exchanged in a supercell of 112 atoms that repeats every 11.3 Å, and all atoms were relaxed in the fixed cell.", "Only the neutral defect was calculated, though in a crystal with a gap a charged one may cost less.", "An element's sites are numbered in the order in which the structure lists them.", "The remaining notes are on the crystal's structure and ground state.", "The gap in r²SCAN is typically 20 to 30% too narrow, by our tests."], "values": {"energy_to_exchange_two_nearby_atoms_eV": 1.7}, "structure": {"cell": {"a": 9.44, "b": 3.137, "c": 11.095}, "sites": [["Ca", "4c", 0.2443, 0.25, 0.1527], ["Sc", "4c", 0.0701, 0.25, 0.3876], ["Sc", "4c", 0.0802, 0.25, 0.893], ["O", "4c", 0.08, 0.25, 0.5756], ["O", "4c", 0.2923, 0.25, 0.828], ["O", "4c", 0.3765, 0.25, 0.524], ["O", "4c", 0.478, 0.25, 0.284]], "relaxed_in": "r²SCAN", "starting_structure": "a measured one from the Crystallography Open Database"}, "ground_state": {"method": "r²SCAN", "program": "dft", "energy_above_hull_meV_per_atom": 0, "magnetic_order": "none"}, "notes_on_the_results": {"notes": ["The cheapest pair is Ca–Sc1 (3.11 Å), whose exchange takes 1.70 eV.", "The mean distance to the atoms that were nearest to each site goes from 2.50 to 2.42 Å with Sc on Ca's site and from 2.13 to 2.29 Å with Ca on Sc1's site. The only distance that shortens by 0.4 Å or more, to under 3.6 Å, is O–Sc, from 2.64 to 2.19 Å.", "The crystal's gap in r²SCAN is 4.03 eV, and the swap leaves no level deep in it, and no free electrons or holes.", "A learned potential (PET-OMat) gave DFT its first guesses, and found no other low minimum by pushing the atoms around this pair, leaving aside any in which it goes back. Also relaxed: Ca–Sc1 (3.08 Å), 0.03 eV higher; Ca–Sc2 (3.48 Å), 0.25 eV higher; Ca–Sc2 (3.51 Å), 0.37 eV higher; Ca–Sc2 (3.27 Å), 0.38 eV higher."]}, "run_times": {"this_property": ["The learned potential PET-OMat, relaxations of a supercell with an antisite pair (112 atoms, 5 defect positions): 58 s on 16 vCPUs (AMD EPYC).", "r²SCAN relaxation in a fixed cell, 6 runs (112 atoms, 4 k-points): from 1.8 min to 3.5 min (both of those: 4 steps) on 16 vCPUs, summing to 15 min.", "r²SCAN single point, 12 runs (112 atoms): from 59 s (16 k-points) to 3.1 min (4 k-points, spin-polarised) on 16 vCPUs, summing to 27 min.", "r²SCAN single point, 2 runs (28 atoms): 9 s (16 k-points) and 19 s (64 k-points) on 4 vCPUs (AMD EPYC).", "Together these used 12 vCPU-hours.", "Its runs, timed or not, include those on the perfect crystal."]}}